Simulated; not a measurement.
{"series": "Binding of HO₂⁻, to give Ru(III) with n × peroxide, at a net charge of +3 − n", "what_changes": "the number of ligands, n", "about": "These values are gathered from the members' own records, and the series may have further members that aren't given here. A pair of members is compared in the methods that have both. The methods disagree on it if two put it in opposite orders, each by more than any stated margin, and it's otherwise too close to tell if one is within that margin. Signs are counted likewise. A percentage is null where the mean size is within the margin. Agreement between methods doesn't show that they're right.", "quantities": [{"quantity": "log₁₀ K of binding, with 12 outer waters", "methods_and_checks": ["Single points in def2-TZVPD and SMD water, with any CCSD(T) in a local approximation (DLPNO) and near its basis limit, on B3LYP-D4's structures and vibrations of the lowest forms that a learned potential proposed, at 25 °C. Any CCSD(T) has ωB97M-V's outer waters. All methods share their arrangements, which scatter by about 6 kJ/mol a solute, so small differences between members may be chance. Against 553 binding constants that were measured, or follow from measured constants, ωB97M-V's values with 12 outer waters were 2.5 powers of ten off on average (50% of their mean size), with a mean error of +1.8. The other methods' average misses were: PBE0-D3(BJ) 3.3, r²SCAN-D4 2.9, CCSD(T) 2.5 (on 131). Between like-charged cases that differ only in the ion or the ligand, the 2741 changes were off by 67% of their measured mean size, and 92% of the 1754 of a power of ten or more had the right sign. Within one oxidation state, the 2708 changes were off by 67% of their measured mean size, and 92% of the 1736 of a power of ten or more had the right sign. The check of ωB97M-V, whose marks were 2 powers of ten, 50% and 85%, was missed."], "members": [{"member": "n = 1", "note": "[Ru(H₂O)₆]³⁺ + HO₂⁻ ⇌ [Ru(HO₂)(H₂O)₅]²⁺ + H₂O.", "ωB97M-V": 13.6, "PBE0-D3(BJ)": 14.0, "r²SCAN-D4": 15.6}, {"member": "n = 2", "note": "[Ru(HO₂)(H₂O)₅]²⁺ + HO₂⁻ ⇌ [Ru(HO₂)₂(H₂O)₄]⁺ + H₂O.", "ωB97M-V": 10.9, "PBE0-D3(BJ)": 11.6, "r²SCAN-D4": 12.3}, {"member": "n = 3", "note": "[Ru(HO₂)₂(H₂O)₄]⁺ + HO₂⁻ ⇌ [Ru(HO₂)₃(H₂O)₃] + H₂O.", "ωB97M-V": 6.2, "PBE0-D3(BJ)": 6.3, "r²SCAN-D4": 7.3}], "agreement": {"margin": 0.5, "all methods": {"on_each_member's_sign": {"agree": 3, "disagree": 0}, "on_each_pair's_order": {"agree": 3, "disagree": 0}}, "PBE0-D3(BJ) against ωB97M-V": {"on_each_member's_sign": {"agree": 3, "disagree": 0}, "on_each_pair's_order": {"agree": 3, "disagree": 0}, "mean_difference": 0.4, "mean_absolute_difference_as_percent_of_the_mean_size": 3.9, "mean_absolute_difference_in_changes_between_members_as_percent_of_their_mean_size": 8.1}, "r²SCAN-D4 against ωB97M-V": {"on_each_member's_sign": {"agree": 3, "disagree": 0}, "on_each_pair's_order": {"agree": 3, "disagree": 0}, "mean_difference": 1.5, "mean_absolute_difference_as_percent_of_the_mean_size": 14.7, "mean_absolute_difference_in_changes_between_members_as_percent_of_their_mean_size": 12.2}}}, {"quantity": "log₁₀ K of binding, with no outer waters", "methods_and_checks": ["Single points in def2-TZVPD and SMD water, with any CCSD(T) in a local approximation (DLPNO) and near its basis limit, on B3LYP-D4's structures and vibrations of the lowest forms that a learned potential proposed, at 25 °C. Each species' form was chosen by ωB97M-V, allowing for outer waters, and so needn't be its lowest without them, or in another method. Against 553 binding constants that were measured, or follow from measured constants, ωB97M-V's values with no outer waters were 9.3 powers of ten off on average (185% of their mean size), with a mean error of +9.3. The other methods' average misses were: PBE0-D3(BJ) 10.0, r²SCAN-D4 10.1, LC-ωPBE-D3(BJ) 10.4, CCSD(T) 9.1 (on 188). Between like-charged cases that differ only in the ion or the ligand, the 2741 changes were off by 121% of their measured mean size, and 93% of the 1754 of a power of ten or more had the right sign. Within one oxidation state, the 2708 changes were off by 120% of their measured mean size, and 93% of the 1736 of a power of ten or more had the right sign. The check of ωB97M-V, whose marks were 2 powers of ten, 50% and 85%, was missed."], "members": [{"member": "n = 1", "note": "[Ru(H₂O)₆]³⁺ + HO₂⁻ ⇌ [Ru(HO₂)(H₂O)₅]²⁺ + H₂O.", "ωB97M-V": 29.2, "PBE0-D3(BJ)": 31.1, "r²SCAN-D4": 34.5, "LC-ωPBE-D3(BJ)": 28.5}, {"member": "n = 2", "note": "[Ru(HO₂)(H₂O)₅]²⁺ + HO₂⁻ ⇌ [Ru(HO₂)₂(H₂O)₄]⁺ + H₂O.", "ωB97M-V": 21.9, "PBE0-D3(BJ)": 23.4, "r²SCAN-D4": 26.1, "LC-ωPBE-D3(BJ)": 21.5}, {"member": "n = 3", "note": "[Ru(HO₂)₂(H₂O)₄]⁺ + HO₂⁻ ⇌ [Ru(HO₂)₃(H₂O)₃] + H₂O.", "ωB97M-V": 15.1, "PBE0-D3(BJ)": 16.0, "r²SCAN-D4": 18.3, "LC-ωPBE-D3(BJ)": 14.7}], "agreement": {"margin": 0.5, "all methods": {"on_each_member's_sign": {"agree": 3, "disagree": 0}, "on_each_pair's_order": {"agree": 3, "disagree": 0}}, "PBE0-D3(BJ) against ωB97M-V": {"on_each_member's_sign": {"agree": 3, "disagree": 0}, "on_each_pair's_order": {"agree": 3, "disagree": 0}, "mean_difference": 1.43, "mean_absolute_difference_as_percent_of_the_mean_size": 6.5, "mean_absolute_difference_in_changes_between_members_as_percent_of_their_mean_size": 7.1}, "r²SCAN-D4 against ωB97M-V": {"on_each_member's_sign": {"agree": 3, "disagree": 0}, "on_each_pair's_order": {"agree": 3, "disagree": 0}, "mean_difference": 4.23, "mean_absolute_difference_as_percent_of_the_mean_size": 19.2, "mean_absolute_difference_in_changes_between_members_as_percent_of_their_mean_size": 14.9}, "LC-ωPBE-D3(BJ) against ωB97M-V": {"on_each_member's_sign": {"agree": 3, "disagree": 0}, "on_each_pair's_order": {"agree": 3, "disagree": 0}, "mean_difference": -0.5, "mean_absolute_difference_as_percent_of_the_mean_size": 2.3, "mean_absolute_difference_in_changes_between_members_as_percent_of_their_mean_size": 2.1}}}, {"quantity": "the product's shortest bond from the centre to that ligand, in Å", "methods_and_checks": ["B3LYP-D4 in C-PCM water, with no outer waters. Each species' form was chosen by ωB97M-V, allowing for outer waters, and so needn't be its lowest without them, or in another method."], "members": [{"member": "n = 1", "note": "In [Ru(HO₂)(H₂O)₅]²⁺.", "B3LYP-D4": 1.885}, {"member": "n = 2", "note": "In [Ru(HO₂)₂(H₂O)₄]⁺.", "B3LYP-D4": 1.913}, {"member": "n = 3", "note": "In [Ru(HO₂)₃(H₂O)₃].", "B3LYP-D4": 1.929}]}]}